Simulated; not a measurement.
{"molecule": "CaMe", "what": "The cross section and rate for the ionisation of methylcalcium by electrons, with its polarisability, in the gas", "formula": "CH3Ca", "ligands": {"Me": "methyl"}, "about": "Each species is calculated as one molecule in vacuum, in its lowest form found. Molecules are chosen to fill series, and some have never been made.", "series": ["The ions of MMe, in the gas", "The ions of CaX, in the gas"], "method": {"structure": "The lowest form found of the neutral, a doublet, from starts that the learned potential OrbMol-v2 proposed. It was relaxed in ωB97X-D3(BJ), in PySCF.", "cross_section": "The binary-encounter-Bethe (BEB) model of Kim and Rudd (Phys. Rev. A 50, 3954), a formula with no fitted constant, on the binding and kinetic energies of Hartree–Fock orbitals from PySCF 2.15.1. Those are in def2-TZVP. The level with the largest share (94%) of the orbital that ωB97X-D3(BJ)'s ion lacks is moved to ωB97M-V's vertical ionisation energy, as is any that lies above that, and the others keep Hartree–Fock's energies, which are often too deep. The rates depend strongly on those levels, so they're rougher than the peak. It's the total over all the ions that a collision gives, but leaves out excitation followed by autoionisation. Orbitals of like energies are listed together. Atoms beyond Ne have that basis uncontracted, and SBKJC core potentials, after Huo and Kim (Chem. Phys. Lett. 319, 576). Ionisation from those cores is left out.", "on_G₀W₀'s_levels": "The same sum, on ωB97X-D3(BJ)'s orbitals in that basis, with their binding energies from PySCF's G₀W₀ (density-fitted, by analytic continuation), and with no level moved. Each estimates a band of the photoelectron spectrum, without spin–orbit coupling, though beyond about 20 eV a real band often breaks up into satellites. Levels that DFT puts deeper than 40 eV only keep DFT's energies, and are marked so. A level's make-up is Löwdin's, in the free atoms' orbitals. Each spin has levels of its own, which only roughly stand for the ion's multiplets.", "dipole_and_polarisability": "ωB97M-V without its VV10 term, in PySCF, with all electrons in x2c-TZVPPall and diffuse functions. The polarisability is the electronic part alone, from the dipole in small static fields."}, "checks_against_measurements": ["On 13 measured peak cross sections of main-group molecules (etchants, CO2 and halides of Si, Ga, Ge and Sn), BEB on Hartree–Fock's levels is off by a mean of 1.54 Å² (20.6%), and it misses the limits that were set beforehand (20% in values, 50% in their differences, and 85% of those with the right sign). Its mean signed error is -9.8%, and its largest is 3.71 Å². Its differences between related molecules are 38% off, and 10 of the 11 that are clearly not zero have the right sign. On those 13, BEB on G₀W₀'s levels is off by 22.7%, and misses the limits too. On 7 more (alcohols, oxides of nitrogen and C2H2), which are too few to judge, the two are off by 12.5% and 20.6%, or 16.1% and 19.5% with a rough value for SiMe4.", "The rates, and the cross sections away from the peak, aren't checked.", "On 240 measured photoelectron bands up to 20 eV, of 50 small closed-shell molecules with no metal (matched in order), G₀W₀ is off by a mean of 0.24 eV (1.6%) and at most 1.0 eV, which passes the limit of 3% that was set beforehand. On 58 measured first bands of closed shells, many with heavy atoms, G₀W₀ is off by a mean of 0.15 eV (1.3%) and at most 0.5 eV, which passes the limit of 3% that was set beforehand. Radicals' aren't checked.", "On 16 measured polarisabilities (of hydrides, halides, three metallocenes and OsO4), ωB97M-V is off by a mean of 0.31 Å³ (3.6%), which passes the limit of 6% that was set beforehand, as do its trends. It had no case like this one, so this counts as unchecked."], "vertical_ionisation_energy_eV": {"ωB97M-V": 5.4, "PBE0-D3(BJ)": 5.52, "r²SCAN-D4": 5.45, "B2GP-PLYP-D3(BJ)": 5.5, "CCSD(T)": 5.52}, "Hartree–Fock_orbitals_[binding_eV,kinetic_eV,electrons]": [[5.6, 4.9, 1, "moved to the ionisation energy"], [8.5, 24.6, 1], [9.0, 24.9, 1], [13.0, 24.2, 4], [23.1, 31.7, 2], [302.9, 436.0, 2]], "BEB_cross_section_Å²": {"8 eV": 1.81, "10 eV": 3.04, "12 eV": 4.07, "15 eV": 5.45, "20 eV": 7.11, "30 eV": 8.58, "50 eV": 8.92, "70 eV": 8.4, "100 eV": 7.46, "200 eV": 5.25, "500 eV": 2.83, "1000 eV": 1.66}, "its_peak": {"eV": 43, "Å²": 8.99}, "BEB_rate_coefficient_for_Maxwellian_electrons_m³_per_s": {"kT = 2 eV": {"value": 3.9e-15, "with_the_methods'_highest_and_lowest_ionisation_energies": [3.6e-15, 3.9e-15]}, "kT = 3 eV": {"value": 1.3e-14, "with_the_methods'_highest_and_lowest_ionisation_energies": [1.2e-14, 1.3e-14]}, "kT = 5 eV": {"value": 4.1e-14, "with_the_methods'_highest_and_lowest_ionisation_energies": [3.9e-14, 4.1e-14]}, "kT = 10 eV": {"value": 1.1e-13, "with_the_methods'_highest_and_lowest_ionisation_energies": [1.1e-13, 1.1e-13]}}, "on_G₀W₀'s_levels": {"G₀W₀_levels_[binding_eV,kinetic_eV,electrons,make-up]": [[5.8, 6.0, 1, "77% Ca 4s"], [8.1, 25.2, 1, "80% C 2p"], [8.4, 25.0, 1, "76% C 2p"], [12.3, 24.6, 4, "58% C 2p, 40% H 1s"], [20.2, 32.5, 2, "52% C 2s, 44% H 1s"], [277.1, 435.6, 2, "100% C 1s", "DFT's"]], "BEB_cross_section_Å²": {"8 eV": 1.28, "10 eV": 2.57, "12 eV": 3.61, "15 eV": 5.18, "20 eV": 6.95, "30 eV": 8.66, "50 eV": 9.14, "70 eV": 8.65, "100 eV": 7.71, "200 eV": 5.45, "500 eV": 2.94, "1000 eV": 1.72}, "its_peak": {"eV": 44, "Å²": 9.18}, "BEB_rate_coefficient_for_Maxwellian_electrons_m³_per_s": {"kT = 2 eV": 3e-15, "kT = 3 eV": 1.1e-14, "kT = 5 eV": 3.7e-14, "kT = 10 eV": 1.1e-13}, "agreement": "Its first level, at 5.75 eV, is 7% above ωB97M-V's vertical ionisation energy. Its peak is 2% above that on Hartree–Fock's levels, and its rate at kT = 3 eV is 16% below theirs."}, "in_ωB97M-V": {"dipole_moment_D": 2.36, "mean_polarisability_Å³": 21.6}, "atoms_in_ωB97X-D3(BJ)_Å": "Ca 0.000 0.000 0.000; C 0.405 0.854 -2.157; H -0.406 1.502 -2.524; H 1.320 1.462 -2.215; H 0.522 0.067 -2.917", "run_times": ["ωB97X-D3(BJ) relaxations of a neutral species, with its vibrations, and its single points in four functionals and with spin–orbit coupling, and its ions at that structure, its Hartree–Fock orbitals and its dipole in small fields, in PySCF (5 atoms): 201 s on 4 vCPUs (AMD EPYC).", "ωB97X-D3(BJ) single points of a neutral and its cation, with the neutral's Hartree–Fock orbitals and G0W0 levels, in PySCF (5 atoms): 15 s on 4 vCPUs (AMD EPYC)."]}